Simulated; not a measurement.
{"formula": "AgInGeTe4", "space_group": "I-4", "property": "doping limits", "method": {"name": "r²SCAN+rVV10 supercells of the charged native defects, at one k-point, corrected for their size, and set against HSE06's band edges", "program": "VASP 6.6.1, with our DFT code for the band edges and the permittivity, and pydefect 0.10.1 for the correction", "known_error": "Where two crystals' limits differed by 0.75 eV or more, the one with the lower value had reached the higher measured carrier density in 26 of 26 p-type pairs, mostly against three oxides, and 36 of 47 n-type ones, and in wide gaps the limits can be too hopeful by 0.7 eV or more."}, "notes": ["A limit is the Fermi level at which the first of these native defects costs nothing, and says nothing of whether a dopant dissolves or is shallow.", "The remaining notes are on the crystal's structure and ground state.", "r²SCAN+rVV10 puts Cu's and Ag's filled d levels too high, so such a compound's gap is typically 0.6 to 1.1 eV too narrow, and can close.", "With spin–orbit coupling a gap in r²SCAN+rVV10 is usually too narrow, so it needn't be nearer the real one than the gap without."], "values": {"host_band_gap_eV": 1.35, "p_type_limit_above_valence_band_eV": 0.09, "n_type_limit_below_conduction_band_eV": 0.33, "growth_for_these_limits": "the best for each doping"}, "structure": {"cell": {"a": 6.145, "c": 11.901}, "sites": [["Ag", "2a", 0, 0, 0], ["In", "2c", 0, 0.5, 0.25], ["Ge", "2b", 0, 0, 0.5], ["Te", "8g", 0.2054, 0.2677, 0.6329]], "relaxed_in": "r²SCAN+rVV10", "starting_structure": "a guess, made by putting other elements into another crystal's structure, and relaxing or resizing it with learned potentials"}, "ground_state": {"method": "r²SCAN+rVV10", "program": "our DFT code", "energy_above_hull_meV_per_atom": 0, "magnetic_order": "none"}, "notes_on_the_results": {"notes": ["The limits are from vacancies of Ag, In, Ge and Te; interstitial Ag, In, Ge and Te; the antisites Te on Ag, Te on Ge, Te on In, Ag on Te, Ge on Ag, Ge on In, In on Te, In on Ag, Ag on In, Ge on Te and In on Ge. Net charges are in brackets, with any spin. With its electrons paired, each is taken at its usual charges, or, if it has none, at growing charges of both signs, up to one that is too great for it, and beyond 4 only as far as its ions' full charges lead. Unpaired electrons are tried where one of those states has a level for them. A listed state needn't be the defect's stable one anywhere in the gap, and at a high charge may include carriers that the host traps beside it. The supercell has 56 atoms, and its images lie 12.3 Å apart. There, at one mean-value k-point, away from Γ, VASP relaxed 74 defect structures with PBEsol, and then, with r²SCAN+rVV10, each defect's best at each charge that it held. A relaxation stops, often at its first step in the second functional, once it is predicted to gain under 4 meV more in the first or 8 meV in the second, and that gain is counted. One that runs out of steps may have up to 50 meV left. The size correction (after Kumagai and Oba) uses a static permittivity of 13.3 to 14.3 by axis.", "Aligned by the mean electrostatic potential, HSE06's valence-band top lies 0.22 eV below r²SCAN+rVV10's, and its conduction-band bottom 0.20 eV above r²SCAN+rVV10's, whose gap is 0.93 eV with the supercell's settings. These values leave out spin–orbit coupling, which narrows the ground state's gap by 0.24 eV. The chemical potentials are bounded by the crystal's competing phases, calculated in our DFT code with r²SCAN+rVV10 at 0 K. Any lower form of its own formula is ignored.", "p-type limit: 0.09 eV, counted from the valence-band top into the gap. With the Fermi level there, Ge on In (+) costs nothing. By HSE06's edges that is too near the edge to tell whether p-type doping is hindered. This is in the growth that favours p-type doping most, with chemical potentials, counted from the elements at 0 K, of −0.20 eV for Ag, −1.10 eV for In, −0.23 eV for Ge and 0.00 eV for Te, in equilibrium with elemental Te, solid AgInTe₂ from the Materials Project and solid InGeTe₃ (structure by analogy). The limit depends on how stable solid InGeTe₃ really is, for which only a predicted structure was used.", "In that growth, with the Fermi level at the valence-band top, the formation energies, in the order in which the donors would pin it, are −0.09 eV for Ge on In (+), −0.15 eV for In on Ag (2+), −0.05 eV for interstitial Ag (+), 0.41 eV for interstitial In (3+), 0.72 eV for Ge on Ag (3+), 1.36 eV for interstitial Ge (4+), 1.13 eV for interstitial Ge (3+, spin 1/2), 0.82 eV for Ge on Ag (2+, spin 1/2), 0.86 eV for interstitial Ge (2+), 0.97 eV for Te on Ag (2+, spin 1/2), 1.14 eV for Te on Ge (2+), 1.77 eV for Te on Ag (3+), 0.62 eV for Ge on Ag (+), 0.63 eV for Te on In (+), 1.31 eV for interstitial In (2+, spin 1/2), 1.51 eV for the Te vacancy (2+), 2.28 eV for In on Te (3+), 0.97 eV for Te on Ag (+), 2.08 eV for In on Te (2+, spin 1/2), 1.09 eV for Te on Ge (+, spin 1/2), 1.33 eV for Ag on Te (+), 1.70 eV for In on Te (+), 1.75 eV for interstitial In (+), 1.81 eV for interstitial Ge (+, spin 1/2) and 1.84 eV for the Te vacancy (+, spin 1/2). Where a defect costs more at a greater charge, by these energies it never takes that charge with the Fermi level in the gap. Ge on In (+) has 4 Te at 2.65 Å, where In had 4 Te at 2.82 Å.", "n-type limit: 0.33 eV, counted from the conduction-band bottom into the gap. With the Fermi level there, Ag on In (2−) and In on Ge (−) cost nothing. This is in the growth that favours n-type doping most, with chemical potentials, counted from the elements at 0 K, of −0.09 eV for Ag, −0.99 eV for In, 0.00 eV for Ge and −0.11 eV for Te, in equilibrium with elemental Ge and solid InGeTe₃ (structure by analogy). The limit depends on how stable solid InGeTe₃ really is, for which only a predicted structure was used.", "In that growth, with the Fermi level at the conduction-band bottom, the formation energies, in the order in which the acceptors would pin it, are −0.66 eV for Ag on In (2−), −0.33 eV for In on Ge (−), −0.20 eV for the Ag vacancy (−), −0.04 eV for the In vacancy (3−), 0.04 eV for Ge on In (−), 0.24 eV for the In vacancy (2−, spin 1/2), 0.44 eV for Ge on Te (2−), 0.70 eV for Ag on Te (3−), 0.26 eV for Ag on In (−, spin 1/2), 0.87 eV for the Ge vacancy (3−, spin 1/2), 0.62 eV for the Te vacancy (2−), 1.53 eV for the Ge vacancy (4−), 1.41 eV for In on Te (3−), 0.96 eV for the Ge vacancy (2−), 0.79 eV for Ag on Te (−), 0.99 eV for the Te vacancy (−, spin 1/2), 2.04 eV for interstitial Te (2−), 1.52 eV for In on Te (−), 1.61 eV for the Ge vacancy (−, spin 1/2) and 2.24 eV for interstitial Te (−, spin 1/2). Where a defect costs more at a greater charge, by these energies it never takes that charge with the Fermi level in the gap. Ag on In (2−) has 4 Te at 2.77 Å, where In had 4 Te at 2.82 Å.", "Te on In (3+), Te on In (2+), Ag on Te (3+), Ag on Te (2+), In on Te (5+) and In on Te (4+) are left out, since each doesn't hold that charge here, and takes electrons from the valence band or from distant atoms. Ag on Te (2−), In on Te (2−), In on Ge (3−) and In on Ge (2−) are left out, since each doesn't hold that charge here, and gives electrons to the conduction band or to distant atoms. Whether a defect holds a charge was tested only in PBEsol or r²SCAN, so a state that is left out might be held with the Fermi level between r²SCAN's band edge and HSE06's. The p-type limit lies beyond r²SCAN's own band edge, so such a state could pin the Fermi level sooner. A hole or an electron in a wide orbital that is made of a band's own states is taken to move with that band's edge from r²SCAN to HSE06. The formation energies above include that change, which is 0.22 eV for the Te vacancy (+, spin 1/2), 0.20 eV for interstitial Ge (+, spin 1/2), 0.20 eV for interstitial In (2+, spin 1/2), 0.44 eV for Te on Ag (3+), 0.44 eV for Te on Ge (2+), 0.22 eV for Te on Ge (+, spin 1/2), 0.22 eV for Ge on Ag (2+, spin 1/2), 0.44 eV for In on Te (3+), 0.22 eV for In on Te (2+, spin 1/2), 0.40 eV for the Ge vacancy (4−), 0.22 eV for the Ge vacancy (−, spin 1/2) and 0.22 eV for Ag on In (−, spin 1/2)."]}, "run_times": {"this_property": ["Our DFT code, r²SCAN single point, 2 runs (7 atoms): 10 s (4×4×4 k-mesh) and 28 s (200 k-points) on 4 vCPUs (AMD EPYC).", "Our DFT code, r²SCAN single point with band energies, 2 runs (7 atoms, 5×5×5 k-mesh): 14 s (bands at 6 k-points) and 27 s (bands at 87 k-points) on 4 vCPUs (AMD EPYC).", "Our DFT code, HSE06 single point with band energies (7 atoms, 75 k-points, bands at 2 k-points): 72 s on 16 vCPUs (AMD EPYC).", "Our DFT code, HSE06 single point (7 atoms, 75 k-points): 80 s on 16 vCPUs (AMD EPYC).", "Our DFT code, r²SCAN single point with band energies (7 atoms, 75 k-points, bands at 4 k-points): 8 s on 4 vCPUs (AMD EPYC).", "Our DFT code, r²SCAN DFPT Γ-point phonons, permittivity and Born charges with their ground state (7 atoms, 5×5×5 k-mesh, 7×7×7 k-mesh for the density and further k-points of its own for the field's response): 2.8 min on 16 vCPUs (AMD EPYC).", "pydefect, finite-size charge corrections, 121 runs: 2 to 4 s each on 4 vCPUs, summing to 4.4 min.", "Its runs, timed or not, include those on the perfect crystal, and any on an element, but not those behind its hull of competing phases."]}}